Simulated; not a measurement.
{"formula": "K2Be2SnF8", "space_group": "R-3m", "property": "Bader charges", "method": {"name": "r²SCAN, with Bader's analysis of the density", "program": "our DFT code", "known_error": "In our tests on over 100 crystals, our DFT code's and VASP's mean charges of an element differed by 0.01 e in the median, and by about 0.3 e at most, in perchlorates, where our DFT code's match a calculation with all the electrons."}, "notes": ["A Bader charge is not an oxidation state: in a salt it's usually smaller, and in an alloy it also counts how the atoms share the space.", "Our own script averages the atoms' charges, and gives any maximum of the density on a bond between two like atoms of a non-metal or metalloid to those atoms.", "The values leave out spin–orbit coupling.", "The remaining notes are on the crystal's structure and ground state.", "The gap of a halide in r²SCAN is typically 25 to 35% too narrow, by our tests."], "values": {"mean_charges_e": {"K": 0.9, "Be": 1.78, "Sn": 1.69, "F": -0.88}, "mean_basin_volumes_Å3": {"K": 17.1, "Be": 1.3, "Sn": 19.1, "F": 14.3}}, "structure": {"cell": {"a": 5.384, "c": 20.339}, "sites": [["K", "6c", 0, 0, 0.2018], ["Be", "6c", 0, 0, 0.401], ["Sn", "3a", 0, 0, 0], ["F", "6c", 0, 0, 0.3259], ["F", "18h", 0.1574, 0.8426, 0.5733]], "relaxed_in": "r²SCAN", "starting_structure": "a calculated one, made by putting other elements into a structure from the Materials Project or the Crystallography Open Database and relaxing it with the learned potential PET-OMat"}, "ground_state": {"method": "r²SCAN", "program": "our DFT code", "energy_above_hull_meV_per_atom": 19, "magnetic_order": "none"}, "run_times": {"this_property": ["Our DFT code, r²SCAN single point with Bader charges (13 atoms, 245 k-points): 17 s on 4 vCPUs (Intel Xeon)."]}}